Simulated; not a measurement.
{"material": "amorphous Ge₂₄As₁₄Sb₆Te₅₆", "family": "selector and phase-change alloys", "design": {"base": "Te", "second": "Sb", "second_percent": 6, "third": "As", "third_percent": 14, "fourth": "Ge", "fourth_percent": 24}, "nominal_atomic_percent": {"As": 14.0, "Ge": 24.0, "Sb": 6.0, "Te": 56.0}, "method": "One cell of this glass, which learned potentials quenched from the melt and DFT then relaxed. One cell's values scatter about the glass's. The melts were cooled under a load, which was chosen to bring six trial glasses near their measured densities. So fast a quench leaves more disorder than a real glass has, and the composition may really crystallise or unmix. VASP then calculated the cells in r²SCAN+rVV10 at one k-point, without spin. A cell counts as relaxed if no force is over 0.15 eV/Å. A learned potential proposes how the ions follow a strain or a field, and directions in which it slides are pinned. That can leave one cell's modulus a fifth too high. The moduli are Voigt's averages, an upper bound. Neighbours are counted within 0.4 Å of the sum of their covalent radii but not across four-membered rings, and their means are over the atoms. The mean bond length averages each kind of bond's median. The formation energy is from the elements' crystals and molecules, whose runs had their own cutoff and k-meshes, with no correction. The electrons' responses are plain r²SCAN's. The spectrum is of independent electrons on a finer mesh, with the empty bands raised by HSE06's shift. Tauc's line is fitted where α is 100,000 to 400,000 per cm. The index is at 1550 nm, from that spectrum alone. The index leaves out the defects' absorption, below the Tauc gap or under 0.25 eV in r²SCAN. A nearly gapless cell's index can be a fifth from the others'.", "check_against_measurements": {"summary": "Against measurements on chalcogenide films and glasses, this method's mean error, and its root-mean-square error in a change, were: density 3% low and 4% (32 cases, and 1 with no value); Young's modulus 14% low and 20% (32 cases); index 7% high and 11% (18 cases); dielectric constant κ 4% high and 24% (8 cases, and 2 with no value); Tauc gap 22% low and 29% (27 cases). Over amorphous materials of all sorts, they were 1% high and 2% for 50 bond lengths, and 1% high and 13% for 53 coordination numbers. Between like materials the Tauc gap did no better than predicting no change. There were too few cases to judge dielectric constant κ. No formation energy or thermal conductivity was compared.", "properties": {"density": {"bar": "met", "least_change_taken_as_resolved": "10%"}, "Young's modulus": {"bar": "missed, with an error in a change of 20%, against a bar of 13% and 44% for predicting no change", "least_change_taken_as_resolved": "22%"}, "refractive index": {"bar": "missed, with an error in a change of 11%, against a bar of 3.5% and 22% for predicting no change", "least_change_taken_as_resolved": "13%"}, "mean bond length": {"bar": "missed, with an error in a change of 2.7% among films, against a bar of 2% and 22% for predicting no change", "least_change_taken_as_resolved": "4%"}, "mean coordination number": {"bar": "missed, with an error in a change of 13% (15% among films), against a bar of 10% and 69% for predicting no change", "least_change_taken_as_resolved": "17%"}}, "failed": {"Tauc gap, between like materials": "an error in a change of 29%, against a bar of 9% and 24% for predicting no change"}}, "atoms_in_the_cell": {"As": 14, "Ge": 24, "Sb": 6, "Te": 56}, "density_g_per_cm3": 5.282, "youngs_modulus_gpa": 21.847, "mean_coordination": 2.68, "mean_bond_length_angstrom": 2.643, "formation_energy_ev_per_atom": 0.053, "bulk_modulus_gpa": 17.31, "shear_modulus_gpa": 8.47, "failures": [], "structure_from_the_learned_potential": {"cubic_cell_side_angstrom": 14.82, "positions_angstrom": {"As": [[2.893, 8.938, 11.015], [12.503, 6.885, 10.052], [0.149, 7.073, 3.067], [7.542, 9.922, 1.783], [12.909, 3.855, 4.506], [5.67, 7.532, 13.826], [6.925, 1.177, 13.71], [8.301, 5.572, 4.468], [6.01, 6.558, 9.836], [14.085, 8.411, 11.304], [6.138, 13.632, 1.59], [7.673, 12.189, 2.879], [10.935, 4.167, 3.027], [7.134, 13.523, 14.122]], "Ge": [[1.397, 13.26, 4.476], [6.481, 9.937, 8.181], [2.688, 9.686, 13.331], [8.911, 4.161, 9.064], [12.947, 8.473, 8.187], [12.575, 12.608, 2.663], [7.686, 7.907, 4.841], [8.26, 5.916, 10.723], [3.167, 11.415, 7.454], [9.449, 10.763, 6.362], [7.673, 2.918, 7.306], [9.483, 13.339, 0.031], [6.413, 3.564, 1.765], [11.719, 3.173, 6.572], [13.741, 2.254, 7.859], [13.986, 13.868, 5.582], [10.506, 11.146, 14.429], [6.51, 4.255, 5.557], [5.661, 5.132, 13.198], [13.595, 2.107, 12.12], [11.805, 13.591, 11.41], [13.74, 6.169, 5.019], [8.704, 0.979, 11.993], [5.214, 8.193, 11.459]], "Sb": [[13.681, 4.945, 0.36], [2.377, 0.437, 9.419], [14.65, 1.497, 1.901], [1.424, 12.704, 0.698], [4.028, 6.412, 3.781], [10.337, 14.025, 9.138]], "Te": [[1.291, 4.796, 2.631], [2.583, 0.371, 13.427], [1.379, 6.765, 11.178], [10.04, 11.159, 9.012], [5.548, 2.456, 3.944], [1.015, 2.697, 13.617], [0.678, 10.953, 6.877], [4.15, 8.995, 7.604], [10.306, 2.455, 10.463], [11.781, 6.422, 2.004], [9.623, 1.666, 6.037], [13.928, 14.466, 8.136], [3.846, 12.736, 5.325], [12.824, 11.056, 8.743], [7.979, 13.732, 10.651], [9.834, 13.726, 2.566], [2.11, 8.329, 4.325], [0.359, 10.66, 13.768], [4.52, 11.53, 1.304], [8.346, 8.244, 7.354], [14.692, 3.351, 9.999], [12.794, 0.728, 3.999], [8.243, 4.761, 13.064], [0.77, 2.785, 6.097], [12.051, 10.256, 1.447], [4.399, 3.738, 0.157], [9.513, 9.073, 3.36], [6.199, 1.014, 8.235], [0.661, 5.562, 6.924], [10.061, 7.877, 10.699], [10.711, 5.326, 7.628], [6.783, 10.18, 10.779], [3.827, 12.799, 9.556], [11.763, 11.093, 12.183], [12.236, 8.203, 5.69], [12.221, 11.964, 5.334], [5.452, 8.898, 4.083], [11.96, 2.734, 1.019], [0.745, 8.425, 8.196], [7.08, 12.093, 6.905], [4.448, 5.529, 6.453], [10.835, 0.288, 13.444], [8.524, 9.541, 14.17], [4.682, 4.565, 10.834], [13.024, 7.784, 13.624], [12.015, 5.295, 12.858], [3.337, 7.756, 0.131], [4.349, 1.006, 11.394], [0.463, 11.322, 2.964], [13.766, 14.103, 0.293], [8.352, 2.087, 0.852], [3.632, 1.986, 7.402], [14.284, 14.34, 11.494], [7.48, 5.909, 2.011], [4.457, 11.621, 13.346], [2.327, 0.259, 2.86]]}}, "structure_relaxed_by_dft": {"cubic_cell_side_angstrom": 14.968, "positions_angstrom": {"As": [[2.939, 8.975, 11.0], [12.663, 6.949, 10.099], [0.343, 6.917, 3.055], [7.534, 9.95, 1.842], [12.953, 3.952, 4.499], [5.704, 7.629, 13.894], [7.046, 1.138, 13.97], [8.419, 5.762, 4.55], [6.24, 6.672, 9.93], [14.316, 8.424, 11.416], [6.115, 13.634, 1.529], [7.632, 12.238, 2.938], [10.916, 4.307, 3.121], [7.2, 13.602, 14.236]], "Ge": [[1.315, 13.314, 4.547], [6.495, 10.126, 8.328], [2.727, 9.801, 13.325], [9.043, 4.107, 9.225], [13.067, 8.535, 8.229], [12.756, 12.639, 2.485], [7.762, 8.13, 4.867], [8.465, 5.953, 10.844], [3.126, 11.528, 7.533], [9.343, 11.097, 6.457], [7.759, 2.965, 7.399], [9.576, 13.321, 14.947], [6.447, 3.706, 1.818], [11.789, 3.217, 6.565], [13.774, 2.179, 7.804], [13.991, 13.878, 5.596], [10.575, 11.127, 14.48], [6.627, 4.454, 5.709], [5.788, 5.224, 13.27], [13.646, 1.95, 12.08], [11.97, 13.669, 11.606], [13.975, 6.169, 5.052], [8.946, 1.065, 12.317], [5.267, 8.268, 11.525]], "Sb": [[13.672, 4.865, 0.577], [2.357, 0.525, 9.491], [14.808, 1.538, 2.175], [1.599, 12.88, 0.674], [4.135, 6.46, 3.894], [10.476, 14.297, 9.353]], "Te": [[1.846, 4.793, 3.046], [2.406, 0.641, 13.494], [1.447, 6.791, 11.265], [10.121, 11.423, 9.071], [5.387, 2.869, 4.036], [0.837, 2.935, 13.455], [0.684, 10.927, 6.812], [4.205, 9.148, 7.588], [10.534, 2.535, 10.724], [11.792, 6.54, 2.038], [9.672, 1.736, 6.024], [13.894, 14.531, 8.125], [3.774, 12.797, 5.363], [12.904, 11.113, 8.74], [8.142, 14.001, 10.917], [9.866, 13.612, 2.555], [2.214, 8.425, 4.195], [0.447, 10.847, 13.912], [4.649, 11.4, 1.217], [8.421, 8.535, 7.411], [14.668, 3.263, 9.982], [12.85, 0.664, 4.058], [8.385, 4.916, 13.271], [0.735, 2.752, 6.114], [12.181, 10.233, 1.324], [4.5, 3.841, 0.095], [9.621, 9.261, 3.422], [6.242, 1.074, 8.304], [0.696, 5.5, 6.954], [10.306, 7.91, 10.919], [10.823, 5.315, 7.777], [6.66, 10.408, 10.916], [3.681, 12.934, 9.662], [11.922, 11.145, 12.272], [12.259, 8.026, 5.798], [12.355, 11.924, 5.112], [5.585, 9.29, 4.169], [11.8, 2.76, 1.11], [0.718, 8.498, 8.235], [7.038, 12.421, 7.305], [4.624, 5.789, 6.67], [11.072, 0.164, 13.707], [8.539, 9.602, 14.258], [4.961, 4.605, 10.842], [13.289, 7.797, 13.743], [12.43, 5.205, 13.074], [3.355, 7.868, 0.004], [4.266, 1.173, 11.514], [0.422, 11.471, 2.862], [14.275, 14.536, 0.23], [8.102, 1.763, 1.262], [3.641, 1.926, 7.414], [14.462, 14.363, 11.546], [7.744, 5.942, 2.019], [4.546, 11.698, 13.416], [2.254, 0.289, 3.064]]}}, "run_times": ["melt and quench on a learned NEP in LAMMPS, and an anneal on PET-MAD-S 1.6, 6 runs (100 atoms): 1,176 to 1,592 s each on 4 vCPUs (AMD EPYC).", "r²SCAN+rVV10 relaxation in VASP, 6 runs (100 atoms): 568 to 1,984 s each on 16 vCPUs (AMD EPYC, Intel Xeon).", "r²SCAN response to a field in VASP, with no result, 2 runs: 117 to 8,445 s each on 16 vCPUs (AMD EPYC).", "r²SCAN+rVV10 elastic constants in VASP, 6 runs (100 atoms): 879 to 2,001 s each on 16 vCPUs (AMD EPYC).", "HSE06 levels in VASP, 4 runs (100 atoms): 229 to 313 s each on 16 vCPUs (AMD EPYC).", "r²SCAN optical spectrum in VASP, 4 runs (100 atoms): 479 to 1,004 s each on 16 vCPUs (AMD EPYC, Intel Xeon).", "r²SCAN response to a field in VASP, 2 runs (100 atoms): 2,780 to 3,408 s each on 16 vCPUs (AMD EPYC, Intel Xeon).", "r²SCAN+rVV10 force constants in VASP, 2 runs (100 atoms): 700 to 1,342 s each on 16 vCPUs (AMD EPYC)."]}